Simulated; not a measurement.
{"formula": "CoAs2O6", "space_group": "P-31m", "property": "surface energy and band edges", "of": {"face": "(0 0 0 1)", "termination": "half a plane of Co, with 3 O at 1.24 Å beneath it as cut"}, "method": {"name": "r²SCAN+U (U = 2.3 eV on Co) on a slab", "program": "dft", "known_error": "Magnets with a gap are untested, and on ten faces of other crystals ionisation energies were on average 0.8 eV too low in r²SCAN and 0.4 eV off in HSE06, and up to 1.7 and 1.1 too low. No slab in those tests had a U."}, "notes": ["The slab was started in the crystal's magnetic order, and no other was tried at the face.", "The band edges are the crystal's own, and leave out the face's states in the gap.", "The moments are sizes, for each element's outermost atoms, however deep those lie. Each is within a sphere whose radius is about 0.4 of its atom's shortest bond, so a change in that bond at the face changes the value by that alone.", "The cut leaves half of one plane on each side, and a face that ends in a whole plane can have very different values.", "The cut breaks 15.1 Co–O (2.14 Å) bonds per nm², for the two new faces together.", "In the slab's middle, the orbitals that have a U started from the crystal's own filling. Near its faces they went on from a thinner slab's, which had started from that too. The free atoms were slightly shaken. The outer ions' other fillings weren't searched, and one may lie lower.", "The slab is bare and stoichiometric. A learned potential (PET-OMat) chose its cut and starting positions, from which r²SCAN+U relaxed it, with its middle held. A reconstruction may have been missed.", "The remaining notes are on the crystal's structure and ground state.", "In our tests on oxides, the gap in r²SCAN with a U missed measured ones by 0.5 eV on average, and was about as often too wide as too narrow.", "r²SCAN+U can choose the wrong magnetic order, or give one to a crystal that really has none."], "structure": {"cell": {"a": 4.789, "c": 4.503}, "sites": [["Co", "1a", 0, 0, 0], ["As", "2d", "1/3", "2/3", 0.5], ["O", "6k", 0.3638, 0, 0.276]], "relaxed_in": "r²SCAN+U (U = 2.3 eV on Co)", "starting_structure": "a calculated one from the Materials Project", "slab": {"atoms": 108, "thickness_A": 27.0, "surface_cell": {"a": 4.79, "b": 8.29, "gamma": 90.0}}}, "values": {"surface_energy_J_per_m2": 0.91, "ionisation_energy_eV": 6.7, "electron_affinity_eV": 3.54, "gap_at_face_eV": 3.05, "empty_surface_states_below_conduction_bottom_eV": 0.11, "tensile_surface_stress_averaged_over_directions_N_per_m": -2.5, "outer_atoms_move_out_from_slab_middle_A": {"Co": -0.66}, "moment_within_spheres_of_topmost_atoms_μB": {"Co": 2.46}, "their_moment_within_spheres_in_the_crystal_μB": {"Co": 2.67}}, "ground_state": {"method": "r²SCAN+U", "program": "dft", "energy_above_hull_meV_per_atom": 0, "magnetic_order": "antiferromagnetic"}, "notes_on_the_results": {"notes": ["A calculation of the band edges in HSE06 failed."]}, "run_times": {"this_property": ["The learned potential PET-OMat, first guess at the structure, which DFT may not use (18 atoms): 13 s on 4 vCPUs (AMD EPYC).", "The learned potential PET-OMat, screening and relaxations of candidate slabs, 5 runs: from 13 s (at most 96 atoms) to 5.5 min (at most 96 atoms, 7 faces) on 16 vCPUs (AMD EPYC), summing to 17 min.", "r²SCAN+U relaxation in a fixed cell, 11 runs (spin-polarised): from 34 s (18 atoms, 80 k-points, 5 steps) to 6.1 min (162 atoms, 4 k-points, cell with vacuum, 6 steps) on 16 vCPUs (AMD EPYC), summing to 35 min.", "r²SCAN+U single point, 14 runs (spin-polarised): from 20 s (36 atoms, 45 k-points) to 5.8 min (162 atoms, 10 k-points, cell with vacuum) on 16 vCPUs (AMD EPYC), summing to 22 min.", "r²SCAN+U single point (18 atoms, 80 k-points, spin-polarised): 33 s on 4 vCPUs (AMD EPYC).", "r²SCAN+U single point with band energies, 4 runs (spin-polarised, cell with vacuum): from 3.5 min (108 atoms, 10 k-points, bands at 22 k-points) to 12 min (162 atoms, 10 k-points, bands at 14 k-points) on 16 vCPUs (AMD EPYC), summing to 27 min.", "r²SCAN+U single point with band energies, 2 runs (18 atoms, bands at 1 k-point, spin-polarised): 11 s (32 k-points) and 12 s (48 k-points) on 4 vCPUs (AMD EPYC).", "HSE06 single point with band energies (18 atoms, 32 k-points, bands at 1 k-point, spin-polarised): 25 s on 16 vCPUs (AMD EPYC).", "HSE06 single point, unfinished (108 atoms, 3 k-points, spin-polarised, cell with vacuum): 5.0 h on 32 vCPUs (AMD EPYC).", "HSE06 single point, unfinished (72 atoms, 6 k-points, spin-polarised, cell with vacuum): 10 h on 16 vCPUs (AMD EPYC).", "HSE06 single point, 2 runs (72 atoms, 3 k-points, spin-polarised, cell with vacuum): 92 min to 1.8 h each on 16 vCPUs (AMD EPYC).", "Together these used 401 vCPU-hours.", "These runs were for 4 cuts of its faces together."]}}